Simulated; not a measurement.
{"formula": "Y2Ga3", "space_group": "Cmcm", "property": "magnetic moments under pressure", "method": {"name": "r²SCAN, from cells of slightly less and more volume with the shape and atoms relaxed, at 0 K", "program": "dft", "known_error": "In our tests of r²SCAN on three strongly magnetic metals, the net moment's fall with pressure was within 12% of the measured one in two of them, but three times too small in YFe₂, and in 29 crystals whose d ln m/d ln V was 1 or more, another meta-GGA found no magnetic order in half, and typically differed by a factor of two in the rest."}, "caution": "The crystal's structure or ground state is in some doubt; see the notes after the results.", "values": {"log_moment_slope_with_log_volume": -1.93, "hydrostatic_bulk_modulus_GPa": 75.6}, "structure": {"cell": {"a": 4.208, "b": 25.459, "c": 4.127}, "sites": [["Y", "4c", 0, 0.0726, 0.25], ["Y", "4c", 0, 0.7965, 0.25], ["Ga", "4c", 0, 0.3811, 0.25], ["Ga", "4c", 0, 0.4761, 0.25], ["Ga", "4c", 0, 0.6746, 0.25]], "relaxed_in": "r²SCAN", "starting_structure": "a calculated one, made by putting other elements into a structure from the Materials Project or the Crystallography Open Database and relaxing it with the learned potential PET-OMat"}, "ground_state": {"method": "r²SCAN", "program": "dft", "energy_above_hull_meV_per_atom": 0, "magnetic_order": "ferromagnetic", "kind_of_order_is_decided_in_this_method": false}, "notes_on_the_results": {"notes": ["With 2% less and more volume (steps of 0.02 in ln V), and the shape and atoms relaxed, in the same magnetic order, the pressure changes by +1.57 and −1.45 GPa, which is a bulk modulus of 75.6 GPa. Each 1% of volume changes a by 0.48%, b by 0.26% and c by 0.26%.", "The integral of the spin density's size, which is 0.07 μB per atom, changes by +3.85% when squeezed and by −3.86% when stretched, so d ln m/d ln V is −1.93. The net moment changes by +0.012 and −0.012 μB per formula unit.", "The remaining notes are on the crystal's structure and ground state.", "The magnetic order is undecided, since a rougher run with opposed spins, which are slight within the atomic spheres, ended near or below parallel spins and wasn't followed up. DFT often gives a metal weak moments that the real one lacks, so this one's may not be real."]}, "run_times": {"this_property": ["r²SCAN relaxation in a fixed cell, 8 runs (10 atoms, 384 k-points, spin-polarised): from 25 s (2 steps) to 68 s (3 steps) on 16 vCPUs, summing to 5.1 min."]}}